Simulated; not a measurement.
{"series": "Re adatoms on Si(100), with different endings", "what_changes": "the surface's ending", "about": "These values are gathered from the members' own records, and the series may have further members that aren't given here. A pair of members is compared in the methods that have both. The methods disagree on it if two put it in opposite orders, each by more than any stated margin, and it's otherwise too close to tell if one is within that margin. Signs are counted likewise. A percentage is null where the mean size is within the margin. Agreement between methods doesn't show that they're right.", "quantities": [{"quantity": "adsorption energy, in eV", "methods_and_checks": ["Plane-wave PAW in the DFT code. Sites and paths were searched on a learned potential that was corrected to each member's first method, and were converged in every semilocal one, while any hybrid's values are single points. An adsorption energy is from the clean slab and the free atom, and is negative where the atom binds. Against 26 measured adsorption energies of metal atoms, nearly all on metals, r²SCAN+rVV10's median error is 26% (0.53 eV; always guessing the measured median gives 15%), and it binds too strongly in 21. That misses our mark of 10%."], "members": [{"member": "Si(100)-(2×1), with one Cl on each dimer atom", "note": "Its own record lists a doubt, and the adatom is only metastable on the surface. A rearranged structure has an adsorption energy of -5.35 eV in r²SCAN+rVV10.", "r²SCAN+rVV10": -4.291, "rev-vdW-DF2": -4.335, "PBEsol": -5.398, "HSE06+D3(BJ)": -3.799}, {"member": "Si(100)-(2×1), with one H on each dimer atom", "note": "Its own record lists a doubt, and the adatom is only metastable on the surface. A rearranged structure has an adsorption energy of -5.02 eV in r²SCAN+rVV10. Its lowest site has opened a bond of the surface's caps.", "r²SCAN+rVV10": -4.243, "rev-vdW-DF2": -4.363, "PBEsol": -5.45, "HSE06+D3(BJ)": -3.803}, {"member": "Si(100)-(2×1), with one OH and one H on each dimer, and every OH on the same side of the row", "note": "Its own record lists a doubt, and the adatom is only metastable on the surface. A rearranged structure has an adsorption energy of -5.23 eV in r²SCAN+rVV10. Its lowest site has opened a bond of the surface's caps.", "r²SCAN+rVV10": -4.764, "PBEsol": -6.008, "HSE06+D3(BJ)": -4.255}, {"member": "bare Si(100), with buckled dimers (p(2×2))", "note": "Its own record lists a doubt, and the adatom is only metastable on the surface. A rearranged structure has an adsorption energy of -7.86 eV in r²SCAN+rVV10.", "r²SCAN+rVV10": -5.662, "rev-vdW-DF2": -5.759, "PBEsol": -6.708, "HSE06+D3(BJ)": -4.867}], "agreement": {"margin": 0.02, "all methods": {"on_each_member's_sign": {"agree": 4, "disagree": 0}, "on_each_pair's_order": {"agree": 5, "disagree": 1}}, "PBEsol against r²SCAN+rVV10": {"on_each_member's_sign": {"agree": 4, "disagree": 0}, "on_each_pair's_order": {"agree": 5, "disagree": 1}, "mean_difference": -1.15, "mean_absolute_difference_as_percent_of_the_mean_size": 24.3, "mean_absolute_difference_in_changes_between_members_as_percent_of_their_mean_size": 14.7}, "HSE06+D3(BJ) against r²SCAN+rVV10": {"on_each_member's_sign": {"agree": 4, "disagree": 0}, "on_each_pair's_order": {"agree": 5, "disagree": 0, "too_close_to_tell": 1}, "mean_difference": 0.559, "mean_absolute_difference_as_percent_of_the_mean_size": 11.8, "mean_absolute_difference_in_changes_between_members_as_percent_of_their_mean_size": 22.9}, "rev-vdW-DF2 against r²SCAN+rVV10": {"on_each_member's_sign": {"agree": 3, "disagree": 0}, "on_each_pair's_order": {"agree": 2, "disagree": 1}, "mean_difference": -0.087, "mean_absolute_difference_as_percent_of_the_mean_size": 1.8, "mean_absolute_difference_in_changes_between_members_as_percent_of_their_mean_size": 5.4}}}]}